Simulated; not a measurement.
{"formula": "K6YbBr8", "space_group": "Fm-3m", "property": "orbital make-up of the electronic states", "method": {"name": "r²SCAN+rVV10, with Löwdin's projections of the states", "program": "our DFT code", "known_error": "In our tests on 61 crystals, our DFT code and VASP agreed within 0.05 eV on a centre and 1 point on a share nine times in ten, but another choice of orbitals often changes a share by 10 to 60% of itself, and typically moves a centre by 0.1 eV, or by 0.3 for an early metal's d and 0.7 for a metal's p."}, "notes": ["Our DFT code projects the states on free atoms' orbitals, made orthogonal by Löwdin's method, and our own script averages over energy, so counts and shares are approximate.", "A shell's centre is the mean energy of the middle 80% of its filled states, over all its element's atoms, and its marks are the means around their 10% and 90% points. Its count includes its share of the bonds, so a formally empty shell has one too.", "Energies are from the valence-band top, and states are counted down to −12 eV, or −17 for K 3p, Yb 5d and Br 4p. A shell may have gaps between its marks, so its centre is a mean and needn't be a level. Weight in a distant band can pull a mark far out, and the centre too.", "The shares of the highest filled and the lowest empty state are means over any states that are degenerate with them. Those within 0.3 eV can differ, since a flatter band nearby can outweigh that state.", "The d shell of Yb is wide enough to take in part of the neighbours' states, so its weight in the filled states can be too high.", "These states are calculated without spin–orbit coupling, which would split Br 4p and Yb 4f, and could mix or swap the make-up of the band edges.", "The remaining notes are on the crystal's structure and ground state.", "r²SCAN binds trivalent Yb too weakly, by about 0.6 eV for each Yb atom beyond its usual error, and divalent YbCl₂ by 0.4, in our tests against measurement.", "r²SCAN puts ytterbium's filled 4f states too high, so the real gap may be much wider than r²SCAN's.", "The ground state's two gaps alone don't show whether spin–orbit coupling has inverted the bands.", "With spin–orbit coupling a gap in r²SCAN+rVV10 is usually too narrow, unless the bands are inverted, so it needn't be nearer the real one than the gap without."], "caution": "Some of these results are doubtful; see the notes after them.", "structure": {"cell": {"a": 12.995}, "sites": [["K", "24d", 0, 0.25, 0.25], ["Yb", "4a", 0, 0, 0], ["Br", "8c", 0.25, 0.25, 0.25], ["Br", "24e", 0.2238, 0, 0]], "relaxed_in": "r²SCAN+rVV10", "starting_structure": "a guess, made by putting other elements into another crystal's structure, and relaxing or resizing it with learned potentials"}, "values": {"filled_shells": {"K 3p": {"electrons_per_atom": 5.8, "centre_eV": -15.96, "lower_mark_eV": -16.0, "upper_mark_eV": -15.8}, "Yb 5d": {"electrons_per_atom": 1.0, "centre_eV": -5.49, "lower_mark_eV": -5.8, "upper_mark_eV": -5.1}, "Yb 4f": {"electrons_per_atom": 14.0, "centre_eV": -0.01, "lower_mark_eV": 0.0, "upper_mark_eV": 0.0}, "Br 4p": {"electrons_per_atom": 5.7, "centre_eV": -5.14, "lower_mark_eV": -5.7, "upper_mark_eV": -4.7}}, "shares_within_0.3_eV_of_the_valence_band_top_percent": {"Yb 4f": 99}, "shares_within_0.3_eV_of_the_conduction_band_bottom_percent": {"Br 4p": 2, "the rest": 98}, "shares_of_the_highest_filled_state_percent": {"Yb 4f": 99, "Br 4p": 1}, "shares_of_the_lowest_empty_state_percent": {"the rest": 100}}, "ground_state": {"method": "r²SCAN+rVV10", "program": "our DFT code", "energy_above_hull_meV_per_atom": 10, "magnetic_order": "none"}, "notes_on_the_results": {"notes": ["The highest energy at which K 3p holds most of the states is −15.68 eV, and the next band begins 9.35 eV above that.", "The rest of the states lies in shells that aren't named, such as most elements' outer s, or in no orbital, as between the atoms. At the conduction-band bottom it is so large that the named shells are a poor description. Most metals' empty p shells aren't projected on, so their neighbours' counts and shares take in part of that weight."]}, "run_times": {"this_property": ["Our DFT code, r²SCAN+rVV10 single point with density of states (15 atoms, 4×4×4 k-mesh, 8×8×8 k-mesh for the density of states): 30 s on 16 vCPUs (Intel Xeon)."]}}